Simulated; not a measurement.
{"formula": "Sr3SnBr8", "space_group": "C222", "property": "orbital make-up of the electronic states", "method": {"name": "r²SCAN+rVV10, with Löwdin's projections of the states", "program": "our DFT code", "known_error": "In our tests on 61 crystals, our DFT code and VASP agreed within 0.05 eV on a centre and 1 point on a share nine times in ten, but another choice of orbitals often changes a share by 10 to 60% of itself, and typically moves a centre by 0.1 eV, or by 0.3 for an early metal's d and 0.7 for a metal's p."}, "notes": ["Our DFT code projects the states on free atoms' orbitals, made orthogonal by Löwdin's method, and our own script averages over energy, so counts and shares are approximate.", "A shell's centre is the mean energy of the middle 80% of its filled states, over all its element's atoms, and its marks are the means around their 10% and 90% points. Its count includes its share of the bonds, so a formally empty shell has one too.", "Energies are from the valence-band top, and states are counted down to −17 eV. A shell may have gaps between its marks, so its centre is a mean and needn't be a level. Weight in a distant band can pull a mark far out, and the centre too.", "The shares of the highest filled and the lowest empty state are means over any states that are degenerate with them. Those within 0.3 eV can differ, since a flatter band nearby can outweigh that state.", "The rest of the states lies in shells that aren't named, such as most elements' outer s, or in no orbital, as between the atoms. Most metals' empty p shells aren't projected on, so their neighbours' counts and shares take in part of that weight.", "The empty d shell of Sr is projected on for the shares, and not for the counts.", "The d shell of Sr is wide enough to take in part of the neighbours' states, so its weight in the filled states can be too high.", "These states are calculated without spin–orbit coupling, which would split Br 4p and Sn 5p.", "The remaining notes are on the crystal's structure and ground state.", "The gap of a halide in r²SCAN+rVV10 is typically 25 to 35% too narrow, by our tests.", "With spin–orbit coupling a gap in r²SCAN+rVV10 is usually too narrow, so it needn't be nearer the real one than the gap without."], "structure": {"cell": {"a": 8.271, "b": 12.921, "c": 8.783}, "sites": [["Sr", "2a", 0, 0, 0], ["Sr", "4k", 0.25, 0.25, 0.7484], ["Sn", "2d", 0, 0, 0.5], ["Br", "4g", 0, 0.2345, 0], ["Br", "4h", 0, 0.2307, 0.5], ["Br", "8l", 0.2495, 0.0142, 0.7461]], "relaxed_in": "r²SCAN+rVV10", "starting_structure": "a calculated one from the Alexandria database"}, "values": {"filled_shells": {"Sn 5s": {"electrons_per_atom": 2.0, "centre_eV": -4.81, "lower_mark_eV": -6.7, "upper_mark_eV": -0.1}, "Sn 5p": {"electrons_per_atom": 1.5, "centre_eV": null, "lower_mark_eV": null, "upper_mark_eV": -2.6}, "Br 4p": {"electrons_per_atom": 5.7, "centre_eV": -2.09, "lower_mark_eV": -3.0, "upper_mark_eV": -1.4}}, "shares_within_0.3_eV_of_the_valence_band_top_percent": {"Br 4p": 64, "Sn 5s": 30, "Sr 4d": 5, "the rest": 1}, "shares_within_0.3_eV_of_the_conduction_band_bottom_percent": {"Sn 5p": 66, "Br 4p": 17, "Sr 4d": 3, "the rest": 14}, "shares_of_the_highest_filled_state_percent": {"Br 4p": 67, "Sn 5s": 29, "Sr 4d": 3, "the rest": 1}, "shares_of_the_lowest_empty_state_percent": {"Sn 5p": 67, "Br 4p": 15, "Sr 4d": 3, "the rest": 15}}, "ground_state": {"method": "r²SCAN+rVV10", "program": "our DFT code", "energy_above_hull_meV_per_atom": 80, "magnetic_order": "none"}, "notes_on_the_results": {"notes": ["Part of Sn 5p lies far down, among the s bands, which pull its lower mark down to −13.9 eV, and can pull its centre too, which comes out at −4.03 eV, so neither is given as a value."]}, "run_times": {"this_property": ["Our DFT code, r²SCAN+rVV10 single point with density of states, 2 runs (12 atoms, 48 k-points, 448-point k-mesh for the density of states): 51 to 57 s each on 16 vCPUs (Intel Xeon).", "Of these, the runs added for the analysis of the shells (methods run: r²SCAN+rVV10) used 14 vCPU-minutes.", "Of these, the runs added for the analysis of the band edges (methods run: r²SCAN+rVV10) used 15 vCPU-minutes.", "A calculation may also rest on runs that weren't added for it."]}}